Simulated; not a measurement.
{"formula": "In2Ge2O7", "space_group": "Fd-3m", "property": "band gap under pressure", "method": {"name": "r²SCAN, from cells of slightly less and more volume with the shape and atoms relaxed, at 0 K", "program": "dft", "known_error": "In our tests of r²SCAN on nine mostly stiff crystals without moments, the gap's dE/d ln V was on average 1.0 eV from the measured one and its dE/dP 7 meV per GPa, though a soft crystal's error per GPa can be many times that."}, "notes": ["The remaining notes are on the crystal's structure and ground state.", "The gap of an oxide of Zn, Cd, In or tetravalent Sn in r²SCAN is often half the real one."], "values": {"gap_slope_with_pressure_meV_per_GPa": 44.6, "gap_slope_with_log_volume_eV": -10.2, "least_direct_gap_slope_with_log_volume_eV": -9.55, "hydrostatic_bulk_modulus_GPa": 229}, "structure": {"origin_choice": 2, "cell": {"a": 9.738}, "sites": [["In", "16c", 0, 0, 0], ["Ge", "16d", 0.5, 0.5, 0.5], ["O", "8a", 0.125, 0.125, 0.125], ["O", "48f", 0.4214, 0.125, 0.125]], "relaxed_in": "r²SCAN", "starting_structure": "a calculated one from the Materials Project"}, "ground_state": {"method": "r²SCAN", "program": "dft", "energy_above_hull_meV_per_atom": 0, "band_gap_eV": 2.07, "magnetic_order": "none"}, "notes_on_the_results": {"notes": ["With 2% less and more volume (steps of 0.02 in ln V), and the shape and atoms relaxed, the pressure changes by +4.79 and −4.37 GPa, which is a bulk modulus of 229 GPa.", "The r²SCAN gap changes by +206 meV when squeezed and by −203 meV when stretched, so dE/d ln V is −10.23 eV and dE/dP is 44.6 meV per GPa.", "The least direct gap changes by +192 meV when squeezed and by −190 meV when stretched, so its dE/d ln V is −9.55 eV and its dE/dP is 41.6 meV per GPa."]}, "run_times": {"this_property": ["r²SCAN relaxation in a fixed cell, 3 runs (22 atoms, 6×6×6 k-mesh): from 6 s (2 steps) to 11 s (3 steps) on 16 vCPUs (AMD EPYC), summing to 25 s.", "r²SCAN single point with band energies, 3 runs (22 atoms, 4×4×4 k-mesh, bands at 22 k-points): 14 to 15 s each on 4 vCPUs (Intel Xeon), summing to 43 s.", "Together these used 9.5 vCPU-minutes."]}}